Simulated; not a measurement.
{"formula": "Sr2YAlTe5", "space_group": "Cmc2_1", "property": "point defect", "of": {"defect": "Li on Sr's site", "site": ["Sr", "4a", 0, 0.1237, 0.3566]}, "method": {"name": "HSE06 supercell at one k-point, with the atoms held where r²SCAN+rVV10 left them after a search in PBEsol, and corrected for its size", "program": "VASP 6.6.1, with our DFT code for the band gap and the permittivities, and pydefect 0.10.1 for the correction", "known_error": "Only two deep acceptors' levels were checked, which were 0.06 and 0.13 eV deeper than measured; it binds localised holes less deeply than our study in r²SCAN, by up to 2 eV in the widest gaps."}, "notes": ["This Li has no valence electron left to give once the defect's charge is −1, so at +1 the further holes are on the host's atoms. Only the nearest neighbours are listed, so longer bonds may be left out.", "The remaining notes are on the crystal's structure and ground state.", "The gap in r²SCAN+rVV10 is typically 20 to 30% too narrow, by our tests.", "With spin–orbit coupling a gap in r²SCAN+rVV10 is usually too narrow, so it needn't be nearer the real one than the gap without."], "caution": "Some of these results are doubtful; see the notes after them.", "values": {"host_band_gap_eV": 1.76, "stable_charges": [1, -1], "transition_levels": [{"charges": "+1/-1", "above_valence_band_eV": 0.21, "below_conduction_band_eV": 1.55}]}, "structure": {"cell": {"a": 4.361, "b": 19.802, "c": 13.788}, "sites": [["Sr", "4a", 0, 0.1196, 0], ["Sr", "4a", 0, 0.1237, 0.3566], ["Y", "4a", 0, 0.2044, 0.6563], ["Al", "4a", 0, 0.4393, 0.255], ["Te", "4a", 0, 0.0429, 0.6451], ["Te", "4a", 0, 0.2945, 0.0046], ["Te", "4a", 0, 0.3124, 0.3172], ["Te", "4a", 0, 0.3554, 0.6767], ["Te", "4a", 0, 0.5014, 0.4177]], "relaxed_in": "r²SCAN+rVV10", "starting_structure": "a calculated one from the Alexandria database"}, "ground_state": {"method": "r²SCAN+rVV10", "program": "our DFT code", "energy_above_hull_meV_per_atom": 9, "magnetic_order": "none"}, "notes_on_the_results": {"notes": ["Charges from +1 to −1 were calculated, in a supercell of 54 atoms whose images lie 11.9 Å apart. There, at one mean-value k-point, away from Γ, VASP relaxed ten defect structures with PBEsol, and then, with r²SCAN+rVV10, the best at each charge that the defect held. A relaxation stops, often at its first step in the second functional, once it is predicted to gain under 4 meV more in the first or 8 meV in the second, and that gain is counted. One that runs out of steps may have up to 50 meV left. The size correction (after Kumagai and Oba) uses a static permittivity of 13.4 to 14.5 by axis. Of two sites it is on the one that is lowest at a charge of −1, by 0.04 eV in PBEsol. Its other charges were started only there, and on another site its levels may differ.", "VASP then ran HSE06 on four of the defect's structures and on the perfect cell, with the atoms held. Those are the states that were stable in r²SCAN or might become so, and the hybrid hasn't tested any other charge. The valence-band top is the perfect cell's highest level, moved by r²SCAN's step from its k-point to the true top, and the gap of 1.8 eV is HSE06's by our DFT code. These values leave out spin–orbit coupling, which narrows the ground state's gap by 0.24 eV.", "As the Fermi level rises through the gap, the defect's charge goes from +1 to −1. (+1/−1) lies 0.21 eV above the valence-band top and 1.55 eV below the conduction-band bottom. It takes more than one electron at once (negative U), and there the charge 0 lies 0.11 eV higher.", "Counting from the valence-band top, the study from r²SCAN+rVV10's energies, in the same gap, has (+1/0) at 0.15 eV; (0/−1) at 0.16 eV. That study's energy at a charge of 0 isn't plain r²SCAN's, whose self-interaction tends to spread a carrier. The trapped hole's energy is taken from its orbital, as calculated in the same structure without that carrier.", "At a charge of −1, it has 5 Te at 3.00 to 3.10 Å and 2 Al at 3.51 Å, where Sr had 7 Te at 3.33 to 3.77 Å (of which 3 Te are now 4.53 to 4.73 Å away), and lies 1.3 Å off the site. At a charge of +1, it has 5 Te at 2.91 to 3.14 Å, where Sr had 7 Te at 3.33 to 3.77 Å (of which 3 Te are now 3.83 to 4.69 Å away), and lies 1.3 Å off the site, and 2 Te atoms have moved 0.7 to 0.9 Å towards the defect's site, and two Te have formed a bond of 2.86 Å."]}, "run_times": {"this_property": ["Our DFT code, r²SCAN single point, 2 runs (18 atoms): 27 s (20 k-points) and 69 s (80 k-points) on 4 vCPUs (AMD EPYC).", "Our DFT code, r²SCAN single point with band energies (18 atoms, 20 k-points, bands at 54 k-points): 29 s on 16 vCPUs (AMD EPYC).", "Our DFT code, r²SCAN single point with band energies, 3 runs (18 atoms): from 31 s (20 k-points, bands at 10 k-points) to 64 s (60 k-points, bands at 4 k-points) on 4 vCPUs, summing to 2.1 min.", "Our DFT code, HSE06 single point (18 atoms, 24 k-points): 4.6 min on 32 vCPUs (Intel Xeon).", "Our DFT code, r²SCAN DFPT Γ-point phonons, permittivity and Born charges with their ground state (18 atoms, 24 k-points, 162-point k-mesh for the density and further k-points of its own for the field's response): 4.7 min on 16 vCPUs (Intel Xeon).", "pydefect, finite-size charge corrections, 14 runs: 2 to 4 s each on 4 vCPUs, summing to 35 s.", "Its runs, timed or not, include those on the perfect crystal, and the semilocal search for the defect's structures."]}}